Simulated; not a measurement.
{"what": "The passage of one H₂S molecule from the gas through monolayer h-BN with a ten-atom hole (two fused rings) whose 8 rim atoms each carry one H.", "series": ["Gases through monolayer h-BN with a ten-atom hole (two fused rings) whose 8 rim atoms each carry one H (the gas changes)", "H₂S through openings in monolayer h-BN (the opening changes)", "H₂S through sheets with a ten-atom hole (two fused rings) whose 8 rim atoms each carry one H (the sheet changes)"], "method": "Plane-wave PAW DFT in VASP 6.6.1, with Gaussian smearing of 0.01 eV, and a correction of the energy for the cell's dipole. Structures, and every value that names no other method, are from r²SCAN+rVV10 on Γ alone, at its own lattice constant. Structures, paths and vibrations are on quicker settings (450 eV, coarser grids and softer datasets), and the values under energies are single points at 500 eV. At each minimum and top the next lower total moment was tried too. So was the next higher, if the free guest and the empty sheet have that much, if moments were opposed, or if the gap for turning a spin was under 1.2 eV. Where a low-lying state had two or more unpaired electrons on separate atoms, one start with those opposed was tried as well. The values of HSE06+D3(BJ), rev-vdW-DF2, RPBE+D3(0) are single points at those structures, from r²SCAN+rVV10's lowest spin state and any of another total within 0.4 eV, and not their own minima or saddles. D3 is added by the library dftd3, with no three-body term. The periodic cell is neutral, with one guest, and the sheet free-standing, with no substrate or field. Spin is collinear, with no spin–orbit coupling. Energies are static, with no zero-point or thermal terms, except where they say so.", "search": "The learned potential PET-MAD-S 1.6 proposed the structures. It relaxed the gas from 36 random places and turns within the sheet, each at a fixed height and within 3.3 Å of the defect's middle, and from ten above it. From 4 of the lowest of those in which the gas and the sheet stayed whole, it pulled the gas out to both sides, which gave 4 whole ways through. r²SCAN+rVV10 followed the lowest 2 unlike ones from end to end, by our own optimiser: each image was relaxed across the path, with a spring to its proposed place, and the saddles of any highest humps were then converged with no spring. A saddle's order was tested only in the gas's own vibrations. Minima were relaxed in r²SCAN+rVV10 with every atom free and the cell fixed. No way was tried on which the gas comes out in pieces or changes atoms with the sheet, and reactions weren't searched for, so a lower route or minimum may exist.", "lab_check": "This kind missed four of its five marks against measurements, in r²SCAN+rVV10, one of them only for want of two rates. The barriers out of bilayer silica's cage for Ar, Kr and Xe are 1% under, 11% over and 22% over those that we infer from release temperatures on Ru (Zhong et al., Adv. Funct. Mater. 29, 1806583), so their rise from Ar to Xe is 57% too steep. Ten wells on graphene are 19% deeper in all than values scaled from graphite's, and neon's twice as deep. Three wells' heights are within 4%. Of twelve measured limits on rates through perfect sheets, ten are met, and for two we have no rate. We found no measured barrier for a known vacancy, boundary or hole, so those are unchecked.", "known_errors": "The search can miss a lower path or minimum. Eight random cases were searched again, harder and from another seed: seven gave the same within 2 meV, and one a top 16% higher. In cells 1.8 times as large, three cases on graphene and h-BN had tops and wells within 7%. The other functionals are at the main one's lattice constant, so part of their spread is strain. In graphene and h-BN, RPBE gains about 0.8 eV for each Å by which the sheet's bonds lengthen in all, which can be most of a low barrier, and rev-vdW-DF2 a third of that. On the chalcogenides that turns the relaxations' noise into up to 0.01 eV, or all of helium's well. ", "definitions": "Energies count from the free, relaxed gas and the empty sheet, unless they say otherwise. The path runs from above the sheet to below it. A height is that of the gas's centre of mass over the sheet's middle plane, as that lies about the opening. A well is a minimum in which the gas is whole, and none of its atoms lies within 1.2 times their covalent radii's sum of one of the sheet's. A minimum that fails that test counts as bonded, but for a noble gas's. The energy that is simply called the well's is that of the lowest before the path's first hump, or where the faces are alike or, as here, a flat sheet buckles by under 0.3 Å, of any deeper one after its last, whose mirror image would come first. One within the opening is any between the first and last humps, and can lie outside the sheet. The contacts are the shortest, and the tightest for the atoms' covalent radii, and needn't be whole shells. An element's widening is the mean move, away from the gas and within the sheet's plane, of its atom that is nearest to the gas and any up to 0.3 Å further. A tilt is the angle of the line from its S to the mean of its H from the upward normal.", "empty_sheet": {"cell": "B43N43H8", "lattice_constant_A": 2.498, "faces_are_alike": false, "widest_straight_channel_radius_to_the_nuclei_A": 2.17, "buckling_A": 0.24, "cell_moment_muB": 0, "gap_between_the_cells_levels_at_Γ_eV": {"r²SCAN+rVV10": 4.91, "HSE06+D3(BJ)": 5.62}, "about": "This is the lowest form that was found from starts near the plain cut. One whose atoms have hopped to other sites could be lower.", "largest_move_as_the_opening_relaxed_A": 0.45}, "free_gas": {"bonds_A": ["S–H 1.340", "S–H 1.340"], "moment_muB": 0}, "energies": {"top_over_the_free_gas_eV": {"r²SCAN+rVV10": 0.281, "HSE06+D3(BJ)": 0.375, "rev-vdW-DF2": 0.188, "RPBE+D3(0)": -0.01}, "well_over_the_free_gas_eV": {"r²SCAN+rVV10": -0.25, "HSE06+D3(BJ)": -0.237, "rev-vdW-DF2": -0.255, "RPBE+D3(0)": -0.3}, "top_over_the_well_eV": {"r²SCAN+rVV10": 0.53, "HSE06+D3(BJ)": 0.61, "rev-vdW-DF2": 0.44, "RPBE+D3(0)": 0.29}}, "agreement": {"top_over_the_free_gas": "The 4 functionals span 0.39 eV (137% of r²SCAN+rVV10's value), and differ in sign.", "well_over_the_free_gas": "The 4 functionals span 0.063 eV (25% of r²SCAN+rVV10's value), and agree on the sign.", "note": "At the top the sheet's bonds are 0.54 Å longer in all than when it is empty. By a fit across our cases, that alone lowers RPBE+D3(0)'s value by about 0.4 eV, as the sheet isn't at its own lattice constant, so the spread here isn't that of the fully relaxed methods."}, "the_gas's_vibrations_per_cm": {"about": "Harmonic, with the sheet held still, and negative where imaginary. Those under about 100 are within the noise.", "free": [1201, 2704, 2717], "at_the_top": [87, 119, 156, 202, 327, 1185, 2636, 2708], "along_the_path": -76}, "what_zero_point_energy_would_add_to_the_top_eV": 0.049, "rates": {"about": "Passages a second through one opening, from the gas at 1 bar, by harmonic transition-state theory with no tunnelling: the prefactor times exp(−top/kT). The prefactor has the ideal gas's free energy, and its vibrations and zero-point energy, free and at the top, with the sheet held still and soft or imaginary modes taken as at least 50 cm⁻¹. It counts one saddle, however many alike there are, and assumes that the opening is empty, so it's rough, by a factor of ten or more. A method whose rate would exceed that at which the gas arrives at the channel is left out.", "at_25_C": {"the_gas's_entropy_J_per_mol_K": 206, "log10_of_arrivals_per_s": 8.6, "log10_of_the_prefactor_per_s": 4.4, "log10_of_the_rate_per_s": {"r²SCAN+rVV10": -0.4, "HSE06+D3(BJ)": -2.0, "rev-vdW-DF2": 1.2, "RPBE+D3(0)": 4.5}, "spread_in_decades": 6.5}, "at_400_C": {"the_gas's_entropy_J_per_mol_K": 235, "log10_of_arrivals_per_s": 8.4, "log10_of_the_prefactor_per_s": 5.1, "log10_of_the_rate_per_s": {"r²SCAN+rVV10": 3.0, "HSE06+D3(BJ)": 2.3, "rev-vdW-DF2": 3.7, "RPBE+D3(0)": 5.2}, "spread_in_decades": 2.9}}, "well_before_the_top": {"height_A": 1.99, "from_the_axis_A": 0.23, "tilt_degrees": 65, "own_bonds_A": ["S–H 1.341", "S–H 1.343"], "closest_contacts_A": ["H to H 2.58", "H to H 2.66", "H to H 2.68", "H to H 2.85", "S to H 2.90", "S to H 2.91", "S to H 3.14", "S to H 3.15", "S to B 3.78", "S to B 3.79"], "bader_charge_e": 0.02, "largest_move_of_a_sheet_atom_A": 0.59, "cell_moment_muB": 0, "gap_between_the_cells_levels_at_Γ_eV": {"r²SCAN+rVV10": 4.85, "HSE06+D3(BJ)": 5.55}}, "top_of_the_path": {"height_A": 0.05, "from_the_axis_A": 0.27, "tilt_degrees": 35, "own_bonds_A": ["S–H 1.342", "S–H 1.340"], "closest_contacts_A": ["H to H 1.68", "S to H 2.47", "S to H 2.57", "H to B 2.49", "S to H 2.73", "S to N 3.18"], "bader_charge_e": 0.0, "widening_A": {"H": 0.25, "B": 0.13, "N": 0.08}, "largest_move_of_a_sheet_atom_A": 1.53, "cell_moment_muB": 0, "gap_between_the_cells_levels_at_Γ_eV": {"r²SCAN+rVV10": 4.73, "HSE06+D3(BJ)": 5.47}, "energy_of_deforming_the_sheet_alone_eV": 0.33}, "path": {"about": "In r²SCAN+rVV10 on the quicker settings, with the smearing's entropy. Here energies count from the first image, in which the gas is already near the sheet, at about -0.08 eV from the free gas. The images include the saddles that were climbed. The others are only roughly relaxed, on springs, and can lie a few per cent over those. Of two humps that mirror each other only one was climbed.", "images_height_A": [3.89, 3.35, 2.81, 2.25, 1.97, 1.53, 1.14, 0.84, 0.05, -0.15, -0.59, -1.06, -1.54, -1.95, -2.31, -2.84, -3.38, -3.92], "images_eV": [0.0, -0.04, -0.1, -0.15, -0.14, -0.08, 0.05, 0.22, 0.33, 0.33, 0.18, 0.02, -0.09, -0.15, -0.15, -0.1, -0.04, 0.01], "images_tilt_degrees": [91, 91, 90, 89, 71, 65, 80, 97, 35, 61, 57, 53, 48, 45, 49, 51, 51, 51], "saddles": [{"height_A": 0.05, "eV": 0.33}]}, "structures": {"about": "Cartesian positions in Å, from r²SCAN+rVV10, of the guest and then of 30 of the sheet's atoms about its way.", "cell": [[14.99, 8.654, 0.0], [-14.99, 8.654, 0.0], [0.0, 0.0, 14.0]], "empty": ["B 3.13 -1.81 -0.07", "N 4.38 -2.53 -0.04", "N 3.16 -0.39 -0.11", "B 4.37 0.36 -0.10", "N -3.14 1.81 0.05", "B -1.90 2.53 0.03", "N -1.88 3.96 0.00", "B -0.63 4.69 -0.02", "N 0.62 4.03 -0.05", "B 3.15 2.55 -0.13", "N 4.37 1.81 -0.11", "N 3.13 3.97 -0.09", "B -3.13 -3.97 0.08", "N -1.87 -4.70 0.07", "B -0.63 -4.00 0.05", "N 0.62 -4.69 0.02", "B 1.87 -3.96 -0.01", "N 1.91 -2.54 -0.06", "B -4.38 -1.80 0.08", "N -3.18 -2.55 0.11", "N -4.37 -0.35 0.08", "B -3.14 0.38 0.07", "H -0.63 -2.80 0.07", "H -2.31 -2.05 0.13", "H -2.08 -0.18 0.08", "H -0.88 1.89 0.03", "H 0.62 3.02 -0.07", "H 2.11 1.95 -0.18", "H 2.29 0.12 -0.13", "H 1.04 -2.04 -0.07"], "well_before_the_top": ["S -0.19 0.14 1.97", "H 0.13 1.42 1.77", "H 0.72 0.00 2.95", "B 3.14 -1.81 0.36", "N 4.39 -2.53 0.25", "N 3.17 -0.39 0.38", "B 4.37 0.36 0.24", "N -3.15 1.82 -0.37", "B -1.91 2.54 -0.41", "N -1.88 3.96 -0.30", "B -0.63 4.69 -0.23", "N 0.62 4.03 -0.24", "B 3.15 2.54 0.06", "N 4.37 1.81 0.14", "N 3.13 3.97 -0.03", "B -3.13 -3.97 0.01", "N -1.87 -4.69 0.10", "B -0.63 -4.00 0.21", "N 0.62 -4.69 0.25", "B 1.88 -3.97 0.30", "N 1.92 -2.55 0.42", "B -4.37 -1.80 -0.14", "N -3.17 -2.55 -0.08", "N -4.37 -0.35 -0.24", "B -3.15 0.38 -0.38", "H -0.63 -2.81 0.28", "H -2.30 -2.04 -0.09", "H -2.10 -0.18 -0.51", "H -0.90 1.91 -0.54", "H 0.63 3.02 -0.32", "H 2.11 1.94 0.08", "H 2.29 0.10 0.45", "H 1.06 -2.03 0.49"], "top_of_the_path": ["S 0.05 -0.29 0.04", "H -0.31 0.81 0.71", "H 1.07 -0.56 0.86", "B 3.19 -1.84 -0.83", "N 4.41 -2.55 -0.56", "N 3.23 -0.41 -0.90", "B 4.40 0.35 -0.58", "N -3.21 1.85 0.89", "B -2.00 2.62 1.04", "N -1.91 3.99 0.64", "B -0.64 4.69 0.46", "N 0.62 4.01 0.39", "B 3.15 2.53 -0.24", "N 4.38 1.81 -0.39", "N 3.12 3.95 -0.02", "B -3.11 -3.95 0.06", "N -1.86 -4.68 -0.14", "B -0.63 -4.01 -0.45", "N 0.63 -4.71 -0.51", "B 1.90 -4.00 -0.66", "N 1.98 -2.61 -0.98", "B -4.37 -1.79 0.40", "N -3.15 -2.54 0.30", "N -4.40 -0.34 0.60", "B -3.25 0.41 1.03", "H -0.66 -2.84 -0.66", "H -2.28 -2.03 0.36", "H -2.32 -0.15 1.52", "H -1.04 2.09 1.53", "H 0.62 3.01 0.44", "H 2.11 1.93 -0.31", "H 2.36 0.09 -1.03", "H 1.12 -2.13 -1.21"]}, "run_times": ["r²SCAN+rVV10 relaxations of the perfect sheet's unit in VASP, at eight lattice constants (2 atoms): 412 s on 8 vCPUs (AMD EPYC).", "starting structures, relaxed by the learned potential PET-MAD-S 1.6, 2 runs (94 atoms): 77 to 302 s each on 4 vCPUs (AMD EPYC, Intel Xeon).", "r²SCAN+rVV10 relaxation in VASP, with any trials of other spin states, 10 runs (94 to 97 atoms): 508 to 4,635 s each on 16 vCPUs (AMD EPYC, Intel Xeon).", "r²SCAN+rVV10 relaxation in VASP, with any trials of other spin states (3 atoms): 152 s on 8 vCPUs (AMD EPYC).", "a search for resting places and paths, by the learned potential PET-MAD-S 1.6 (97 atoms): 1,666 s on 8 vCPUs (AMD EPYC).", "r²SCAN+rVV10 relaxation of one image across its path, in VASP, 69 runs (97 atoms): 295 to 1,227 s each on 16 vCPUs (AMD EPYC, Intel Xeon).", "r²SCAN+rVV10 search for a saddle in VASP, with the guest's vibrations and any trials of other spin states there, 4 runs (97 atoms): 1,703 to 6,457 s each on 16 vCPUs (AMD EPYC).", "r²SCAN+rVV10 search for a saddle in VASP, which didn't settle, 3 runs (97 atoms): 2,237 to 3,821 s each on 16 vCPUs (AMD EPYC).", "single points in VASP, with any trials of other spin states, by r²SCAN+rVV10, rev-vdW-DF2, RPBE+D3(0), 4 runs (94 to 97 atoms): 701 to 954 s each on 16 vCPUs (AMD EPYC, Intel Xeon).", "single points in VASP, with any trials of other spin states, by r²SCAN+rVV10, HSE06+D3(BJ), 4 runs (94 to 97 atoms): 502 to 689 s each on 32 vCPUs (AMD EPYC, Intel Xeon).", "single points in VASP, with any trials of other spin states, by r²SCAN+rVV10 (94 atoms): 363 s on 16 vCPUs (AMD EPYC).", "the guest's vibrations by finite differences, in r²SCAN+rVV10, in VASP (3 atoms): 660 s on 8 vCPUs (AMD EPYC).", "single points in VASP, with any trials of other spin states, by r²SCAN+rVV10, rev-vdW-DF2, RPBE+D3(0) (3 atoms): 217 s on 8 vCPUs (AMD EPYC).", "single points in VASP, with any trials of other spin states, by r²SCAN+rVV10, HSE06+D3(BJ) (3 atoms): 157 s on 8 vCPUs (AMD EPYC).", "single points in VASP, with any trials of other spin states, by r²SCAN+rVV10 (3 atoms): 59 s on 8 vCPUs (AMD EPYC)."]}